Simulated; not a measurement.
{"formula": "C15H18ClNO", "space_group": "P-1", "property": "orbital make-up of the electronic states", "method": {"name": "r²SCAN+rVV10, with Löwdin's projections of the states", "program": "our DFT code", "known_error": "In our tests on 61 crystals, our DFT code and VASP agreed within 0.05 eV on a centre and 1 point on a share nine times in ten, but another choice of orbitals often changes a share by 10 to 60% of itself, and typically moves a centre by 0.1 eV, or by 0.3 for an early metal's d and 0.7 for a metal's p."}, "notes": ["Our DFT code projects the states on free atoms' orbitals, made orthogonal by Löwdin's method, and our own script averages over energy, so counts and shares are approximate.", "A shell's centre is the mean energy of the middle 80% of its filled states, over all its element's atoms, and its marks are the means around their 10% and 90% points. Its count includes its share of the bonds, so a formally empty shell has one too.", "What a shell has below the lowest energy that is counted, as in the 2s bands of N, O and F, is left out, so its count can be short.", "Energies are from the valence-band top, and states are counted down to −12 eV. A shell may have gaps between its marks, so its centre is a mean and needn't be a level. Weight in a distant band can pull a mark far out, and the centre too.", "The shares of the highest filled and the lowest empty state are means over any states that are degenerate with them. Those within 0.3 eV can differ, since a flatter band nearby can outweigh that state.", "The rest of the states lies in shells that aren't named, such as most elements' outer s, or in no orbital, as between the atoms.", "The remaining notes are on the crystal's structure and ground state.", "In a crystal of molecules, the gap in r²SCAN+rVV10 was typically 35 to 45% narrower than by G₀W₀ in our tests."], "structure": {"cell": {"a": 5.232, "b": 9.199, "c": 13.427, "alpha": 94.31, "beta": 94.68, "gamma": 97.63}, "sites": [["C", "2i", -0.0006, 0.325, 0.0481], ["C", "2i", 0.0152, 0.7826, 0.1262], ["C", "2i", 0.039, 0.1146, 0.7896], ["C", "2i", 0.0616, 0.3123, 0.6756], ["C", "2i", 0.0827, 0.572, 0.6731], ["C", "2i", 0.0933, 0.2285, 0.9683], ["C", "2i", 0.1378, 0.4455, 0.3939], ["C", "2i", 0.1582, 0.7091, 0.3934], ["C", "2i", 0.153, 0.9746, 0.3772], ["C", "2i", 0.1876, 0.4535, 0.7111], ["C", "2i", 0.2094, 0.9752, 0.2671], ["C", "2i", 0.2567, 0.5864, 0.4266], ["C", "2i", 0.2807, 0.862, 0.4328], ["C", "2i", 0.3046, 0.1446, 1.0043], ["C", "2i", 0.4233, 0.4733, 0.7842], ["H", "2i", 0.0625, 0.7392, 0.8905], ["H", "2i", 0.1669, 0.0382, 0.816], ["H", "2i", 0.1627, 0.6224, 0.9808], ["H", "2i", 0.1685, 0.7167, 0.1435], ["H", "2i", 0.1542, 0.4108, 0.0817], ["H", "2i", 0.2096, 0.3493, 0.4211], ["H", "2i", 0.187, 0.0834, 0.4184], ["H", "2i", 0.2246, 0.0496, 0.0423], ["H", "2i", 0.2385, 0.0863, 0.243], ["H", "2i", 0.2574, 0.8786, 0.513], ["H", "2i", 0.4125, 0.1046, 0.9444], ["H", "2i", 0.3706, 0.4862, 0.8613], ["H", "2i", 0.3812, 0.923, 0.2543], ["H", "2i", 0.4273, 0.6022, 0.4798], ["H", "2i", 0.4418, 0.2136, 0.0599], ["H", "2i", 0.4439, 0.4297, 0.2287], ["H", "2i", 0.4883, 0.8756, 0.4246], ["H", "2i", 0.5212, 0.3762, 0.7771], ["O", "2i", 0.1248, 0.0724, 0.6283], ["N", "2i", 0.1736, 0.1873, 0.7085], ["Cl", "2i", 0.2388, 0.7515, 0.7049]], "relaxed_in": "r²SCAN+rVV10", "starting_structure": "a measured one from the Crystallography Open Database"}, "values": {"filled_shells": {"C 2p": {"electrons_per_atom": 2.8, "centre_eV": -4.74, "lower_mark_eV": -8.6, "upper_mark_eV": -1.2}, "H 1s": {"electrons_per_atom": 0.7, "centre_eV": -5.04, "lower_mark_eV": -8.9, "upper_mark_eV": -2.6}, "O 2p": {"electrons_per_atom": 4.3, "centre_eV": -3.87, "lower_mark_eV": -8.7, "upper_mark_eV": -0.9}, "N 2p": {"electrons_per_atom": 3.2, "centre_eV": -4.29, "lower_mark_eV": -9.9, "upper_mark_eV": -0.1}, "Cl 3p": {"electrons_per_atom": 5.1, "centre_eV": -3.33, "lower_mark_eV": -6.5, "upper_mark_eV": -1.7}}, "shares_within_0.3_eV_of_the_valence_band_top_percent": {"C 2p": 52, "N 2p": 29, "O 2p": 8, "Cl 3p": 3, "H 1s": 3, "the rest": 5}, "shares_within_0.3_eV_of_the_conduction_band_bottom_percent": {"C 2p": 82, "H 1s": 5, "N 2p": 2, "Cl 3p": 1, "O 2p": 1, "the rest": 8}, "shares_of_the_highest_filled_state_percent": {"C 2p": 51, "N 2p": 26, "O 2p": 9, "Cl 3p": 7, "H 1s": 2, "the rest": 5}, "shares_of_the_lowest_empty_state_percent": {"C 2p": 83, "H 1s": 9, "Cl 3p": 1, "the rest": 7}}, "ground_state": {"method": "r²SCAN+rVV10", "program": "our DFT code", "energy_above_hull_meV_per_atom": 235, "magnetic_order": "none"}, "run_times": {"this_property": ["Our DFT code, r²SCAN+rVV10 single point with density of states (72 atoms, 45 k-points, 330-point k-mesh for the density of states): 3.5 min on 16 vCPUs (Intel Xeon)."]}}